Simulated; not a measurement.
{"formula": "ScNiC2", "space_group": "P4/nmm", "property": "relaxed structure and formation energy", "method": {"name": "r²SCAN", "program": "dft", "known_error": "On alloys and other crystals with few anions or none in our tests, it missed measured formation enthalpies by 0.05 eV per atom and volumes by 1.5% on average. Its competing phases and elements may have used any of our builds. Put on one zero, their energies agreed within 0.13 meV per atom in nine of ten, but about one magnetic run in fifty ended in another state."}, "notes": ["A learned potential took the relaxation's first steps, and DFT finished it. No distortion of lower symmetry was looked for, except any that an order of spins or orbitals brings, so the crystal may be unstable against one.", "The hull is built from a list of measured and predicted phases of these elements, in the same method. Most of those were relaxed by a learned potential and then loosely by DFT, which in a few left the potential's cell as it was.", "In our tests the cohesive energies of 22 transition metals missed by 0.4 eV per atom on average, and a compound carries its elements' errors in proportion.", "The states at the Fermi level are averaged over about 0.1 eV.", "A label such as C1 counts that element's sites, in the structure's order.", "The formation energy is relative to hcp Sc (ferromagnetic in r²SCAN, unlike the real metal; the moments lower that metal by about 40 meV per Sc atom), ferromagnetic fcc Ni and graphite.", "A real form can lie above another if it is made at high pressure or temperature. DFT can also misrank two forms, as r²SCAN puts rutile above anatase, and hcp Co above bcc."], "structure": {"origin_choice": 2, "cell": {"a": 3.347, "c": 7.257}, "sites": [["Sc", "2c", 0.25, 0.25, 0.3429], ["Ni", "2a", 0.75, 0.25, 0], ["C", "2c", 0.25, 0.25, 0.6466], ["C", "2c", 0.25, 0.25, 0.8355]], "relaxed_in": "r²SCAN", "before_relaxation": {"source": "a calculated one from the Materials Project", "space_group": "P4/nmm", "origin_choice": 2, "cell": {"a": 3.373, "c": 7.253}, "sites": [["Sc", "2c", 0.25, 0.25, 0.3428], ["Ni", "2a", 0.75, 0.25, 0], ["C", "2c", 0.25, 0.25, 0.6465], ["C", "2c", 0.25, 0.25, 0.8361]]}}, "values": {"formation_energy_eV_per_atom": -0.371, "energy_above_hull_meV_per_atom": 19, "cohesive_energy_eV_per_atom": 6.35, "band_gap_eV": 0.0, "states_at_fermi_level_per_eV_per_atom": 0.42, "unenhanced_sommerfeld_coefficient_mJ_per_K2_per_mol_of_atoms": 0.98, "density_g_per_cm3": 5.22, "volume_Å3_per_atom": 10.16, "magnetic_order": "none", "dimensions_of_bonding": 3, "is_polar": false, "nearest_neighbours_Å": {"C–C": 1.37, "Ni–C": 2.06, "Sc–C": 2.2}, "neighbours": {"Sc": "9 C (1 at 2.20, 4 at 2.37 and 4 at 2.70 Å), 4 Ni at 3.00 Å and 8 Sc (4 at 3.29 and 4 at 3.35 Å)", "Ni": "4 C at 2.06 Å, 4 Ni at 2.37 Å and 4 Sc at 3.00 Å [NiC₄ tetrahedron]", "C1": "1 C at 1.37 Å and 5 Sc (1 at 2.20 and 4 at 2.37 Å)", "C2": "1 C at 1.37 Å, 4 Ni at 2.06 Å and 4 Sc at 2.70 Å"}, "lowest_mixture_of_other_formulas": [{"formula": "Sc4Ni2C5", "space_group": "Pmm2", "share_of_atoms": 0.562, "formation_energy_eV_per_atom": -0.539, "structure_is_by_analogy": true}, {"formula": "Sc4Ni13C4", "space_group": "Cmmm", "share_of_atoms": 0.239, "formation_energy_eV_per_atom": -0.314, "structure_is_by_analogy": true}, {"formula": "C", "share_of_atoms": 0.199}], "energy_above_that_mixture_meV_per_atom": 7}, "notes_on_the_results": {"notes": ["Through its 9 C, Sc shares faces with 4 Sc, edges with 8 Sc and 4 Ni, and corners with 8 Ni. Through its 4 C, Ni shares edges with 4 Sc and 4 Ni, and corners with 8 Sc and 4 Ni (Ni–C–Ni 109°).", "The crystal lies 19 meV per atom above another structure of this formula, one built by analogy with a form of LuNiC₂, in space group Amm2. That structure has a formation energy of −0.390 eV per atom and 10.6 Å³ per atom, and is listed with 4 atoms in its primitive cell. On its own mesh of k-points, that structure's gap is zero in r²SCAN.", "The relaxed crystal is itself among the listed phases, one from the Materials Project, and the Materials Project or the COD lists a sample in its space group.", "No lower state came from starting with parallel or opposed spins."]}, "run_times": {"relaxation_and_ground_state": ["r²SCAN single point, 11 runs: from 5 s (8 atoms, 384 k-points, light settings) to 25 s (16 atoms, 256 k-points, spin-polarised, light settings) on 4 vCPUs (AMD EPYC), summing to 2.2 min.", "r²SCAN single point, 2 runs (16 atoms, spin-polarised, light settings): 10 s (243 k-points) and 12 s (256 k-points) on 16 vCPUs (AMD EPYC).", "r²SCAN relaxation (8 atoms, 486 k-points, 5 steps): 13 s on 4 vCPUs (AMD EPYC).", "r²SCAN single point with band energies (8 atoms, 576 k-points, bands at 234 k-points): 15 s on 4 vCPUs (AMD EPYC).", "Together these used 17 vCPU-minutes."]}}